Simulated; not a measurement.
{"fragment": "CH3C(CH2)CH3", "formula": "C4H8", "face": "Cu(111)", "about": "Part of a network of reactions for the thermal atomic layer deposition of Cu on itself. The slab was cut from the crystal at rev-vdW-DF2's lattice (a = 3.608 Å), and is 6.2 Å thick, with its lowest 50% of atoms held. In rev-vdW-DF2's tests of this slab with Cl, CO and an adatom, a finer k-mesh than the energies' moved an energy of adsorption by up to 0.02 eV (1.4%), a wider cell (where the site was the same) by 0.03 eV (2.2%), and more held layers by 0.04 eV (3.0%), where the percentages are of those energies' mean size.", "method": "Plane-wave PAW DFT. rev-vdW-DF2 made the structures and vibrations, from starts that learned potentials proposed, and r²SCAN+rVV10, optB88-vdW and RPBE are single points on those structures. optB88-vdW is close kin to rev-vdW-DF2, so their agreement shows little, and RPBE has no dispersion, so it binds large fragments too weakly. A star marks what is adsorbed. Each fragment is alone in its cell on a clean face, where a film that grows is crowded and rough. Energies are electronic, with no zero-point energy unless they say so. The slab is Cu64, with its lowest 32 atoms held, in a cell of 0.90 nm² by 25 Å, with a dipole correction. Its k-mesh is 2×2 shifted for structures and 4×4 shifted for energies, which are extrapolated from a Gaussian smearing of 0.2 eV. Each energy had a search for lower electronic states. rev-vdW-DF2's also tested for a magnet, and the other methods have spin only where it found one. Free molecules and solids were relaxed in rev-vdW-DF2 too, in cells and meshes of their own, and each method has one cutoff for them and the slab. Atoms count as bonded within 1.22 times the sum of their covalent radii plus 0.1 Å, and hollows of different stacking aren't told apart. Wavenumbers are with the slab held still, so by the reduced mass the stretch of a bond to one of its atoms is too low, by up to about half where that atom is much the lighter.", "search": "The learned potential PET-MAD relaxed 112 starts, which were made by docking it at random sites. It then tried 64 changes to the lowest. Another learned potential relaxed 144 more starts. DFT relaxed 4 of the proposed structures.", "known_errors": ["Against 9 binding energies of H, O and small molecules on Ru, Rh and Ir, derived from measurements, the mean absolute error was 0.33 eV (29% of the mean size) in rev-vdW-DF2, 0.49 (43%) in r²SCAN+rVV10, 0.33 (29%) in optB88-vdW and 0.29 (25%) in RPBE. In rev-vdW-DF2, all of them were too strong. RPBE's error is mostly that of NH₃ and two alkanes, which it binds too weakly or not at all. In rev-vdW-DF2, 7 differences between them of over 0.2 eV (0.61 on average) were 25% off, and 100% had the right sign. So rev-vdW-DF2 missed our pass mark (0.2 eV and 25%, with differences under 50% off and 85% right in sign). Trends between faces are barely tested. No measured case had a halogen, a precursor or a large ligand, or was on Mo or a compound.", "A random 75 early fragments were searched again, about three times as hard and from another seed. In rev-vdW-DF2 that found a state over 0.1 eV lower (3% of a mean formation energy) in 6 of them, by at most 0.8 eV. The larger ones among them had had about 50 to 65 starts on PET-MAD, where later ones have 112."], "adsorption_energy_eV": {"reaction": "CH3C(CH2)CH3(g) → CH3C(CH2)CH3*", "rev-vdW-DF2": -0.52, "r²SCAN+rVV10": -0.72, "optB88-vdW": -0.6, "RPBE": 0.34, "range": "1.06 eV, 194% of their mean size (0.20 eV without RPBE)", "signs": "differ, but only by RPBE's"}, "formation_energy_eV": {"reaction": "4 CH4(g) → CH3C(CH2)CH3* + 4 H2(g)", "rev-vdW-DF2": 2.78, "r²SCAN+rVV10": 2.98, "optB88-vdW": 2.67, "RPBE": 4.02, "range": "1.35 eV, 43% of their mean size (0.31 eV without RPBE)", "signs": "agree"}, "desorption": {"about": "Whole, by detailed balance with an ideal gas, assuming that every collision sticks with no barrier, on 15 sites a nm². It may react sooner. The adsorbate's atoms vibrate harmonically on a rigid slab, with imaginary modes and those under 50 cm⁻¹ raised to that, which understates the entropy of what is loosely bound.", "°C": [200, 300, 400], "rev-vdW-DF2_zero_point_change_on_adsorbing_eV": 0.01, "free_energy_of_adsorption_at_10_Pa_eV": {"rev-vdW-DF2": [0.65, 0.88, 1.1], "r²SCAN+rVV10": [0.44, 0.67, 0.9], "optB88-vdW": [0.56, 0.79, 1.02]}, "log10_rate_constant_per_s": {"rev-vdW-DF2": [10.9, 11.7, 12.2], "r²SCAN+rVV10": [8.7, 9.9, 10.7], "optB88-vdW": [10.0, 10.9, 11.6], "range": [2.2, 1.8, 1.5]}, "unbound_at_this_structure_or_too_weakly_bound_for_a_rate_in": ["RPBE"]}, "in_rev-vdW-DF2": {"bonded": "no bond to the slab", "bonds_to_the_slab_Å": "none, and the nearest contact is 2.50 Å", "own_bonds_Å": {"C1–C4": 1.36, "C4–C5": 1.5, "C4–C9": 1.5}, "bader_charge_e": 0.03, "bader_charges_e": {"C1": -0.11, "C4": -0.01, "C5": 0.01, "C9": 0.01}, "work_function_eV": {"clean": 5.02, "with_it": 4.18}, "largest_move_of_a_slab_atom_Å": 0.16, "wavenumbers_cm-1": "43 47 60 76 119 137 179 218 380 419 422 723 802 861 928 949 979 1040 1051 1266 1352 1354 1368 1399 1416 1421 1437 1586 2901 2904 2949 2952 3014 3016 3018 3102", "structure_Å": "C1 0.00 0.00 2.57; H2 -0.13 1.08 2.52; H3 -0.90 -0.61 2.52; C4 1.18 -0.54 2.97; C5 2.39 0.31 3.24; H6 2.23 1.37 2.97; H7 2.65 0.26 4.31; H8 3.27 -0.06 2.68; C9 1.34 -2.00 3.25; H10 2.19 -2.43 2.69; H11 1.56 -2.15 4.32; H12 0.43 -2.57 3.00"}, "run_times": ["a search for a fragment's poses with the learned potential PET-MAD (76 atoms): 568 s on 16 vCPUs (Intel Xeon).", "relaxations with a learned potential, and not DFT (76 atoms): 18 s on one shared H100.", "rev-vdW-DF2 relaxation of a slab, 5 runs (64 to 76 atoms): 33 to 289 s each on 16 vCPUs (AMD EPYC, Intel Xeon).", "rev-vdW-DF2 single point on a slab, with a search for lower electronic states, 3 runs (64 to 76 atoms): 22 to 370 s each on 16 vCPUs (AMD EPYC).", "r²SCAN+rVV10 single point on a slab, with a search for lower electronic states, 2 runs (64 to 76 atoms): 210 to 237 s each on 16 vCPUs (AMD EPYC).", "optB88-vdW single point on a slab, with a search for lower electronic states, 2 runs (64 to 76 atoms): 73 to 101 s each on 16 vCPUs (Intel Xeon).", "RPBE single point on a slab, with a search for lower electronic states, 2 runs (64 to 76 atoms): 50 to 95 s each on 16 vCPUs (AMD EPYC, Intel Xeon).", "rev-vdW-DF2 force constants of an adsorbate by finite differences in the DFT code, 2 runs (76 atoms): 560 to 1,043 s each on 16 vCPUs (Intel Xeon)."]}